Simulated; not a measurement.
{"material": "amorphous Zr₀.₆Ta₀.₄O₂.₂ on GaAs", "family": "amorphous insulators on silicon, germanium and other cubic channels", "design": {"channel": "GaAs", "host": "Zr", "guest": "Ta", "share": 0.4, "nitrogen": 0}, "what": "one periodic stack of amorphous Zr₀.₆Ta₀.₄O₂.₂ and GaAs(001), with two interfaces", "formula": "Ga48Ta16Zr24As40O100", "method": "A stack is periodic, with two abrupt interfaces on GaAs(001), and has no native oxide, interlayer, hydrogen or fixed charge. Both of the channel's faces end in Ga. The insulator has just enough extra anions to take the electrons of the faces' cut bonds. The insulator was melted and quenched between the faces by the learned potential PET-MAD, with every mass set to 25 u, under restraints that keep the channel whole, its back bonds free of anions, the anions apart and the film unpolarised. Then r²SCAN relaxed it for up to about eight steps at one k-point, with the channel's inner planes held, and lined up the two sides by the potentials at their atoms. The insulator's edges are medians over 6 cells of the glass alone, which PET-MAD quenched and r²SCAN relaxed. They are from PBE0 with 1/ε∞ of exact exchange, in one snapshot of PET-MAD's zero-point and 300 K vibrations. The channel's edges are HSE06's at r²SCAN's lattice, with the valence edge raised as spin–orbit coupling raises r²SCAN's. The code is our DFT code, but for the channel's lattice and spin–orbit shift and the glass's ε∞, which are VASP's.", "check_against_measurements": {"summary": "This method failed its check, against internal photoemission from one group on 12 channels and photoemission from seven groups on silicon. Between channels, a change in the insulator's conduction edge over the channel's valence edge was 0.68 eV off (root mean square), where 0.5 was allowed and predicting no change gives 0.70. A change of insulator was 0.69 eV off for electrons, against 0.64, and 0.87 for holes, against 0.92. Without silica, both were about twice as far off as predicting no change. Against internal photoemission, the conduction edges of insulators other than silica lay 0.5 eV too low on silicon, on average, and 0.5 eV too high on germanium. Barriers for holes were 0.7 eV too high on average, and Al₂O₃'s and HfO₂'s on silicon 0.9 to 2.3 eV too high. Nine of the alloy channels weren't compared, SiGe among them. The channel's gap, which the barrier for electrons subtracts, is unchecked, as are the density, the permittivity and the bonds.", "properties": {}}, "caveats": ["The potential feels no long-range field, and it sets where the ions near the interface end up, and so the interface's dipole. Melting eight pairs again in r²SCAN moved their mean barriers by up to 0.7 eV, and the standard errors leave that out.", "A stack has a gap if r²SCAN gives it over 0.3 eV at its one k-point. The others are averaged in, and the mean is unsound if they are the majority.", "By our own rule, a cell is partly crystallised if its cations' strongest Bragg peak is over half a perfect crystal's. Glassy ones have 0.15 to 0.4 of it, and some lie between.", "The hybrid's gaps of these glasses can miss those of real films by about 2 eV either way. Silica's is 9.9 eV against a measured 8.9 (Afanas'ev and Stesmans, 2000)."], "this_stack": {"electron_barrier_ev": 1.364, "hole_barrier_ev": 2.891, "r2scan_gap_at_one_k_point_ev": 1.796}, "mean_of_all_stacks": {"electron_barrier_ev": 1.316, "hole_barrier_ev": 2.94, "percent_with_a_gap": 100.0}, "partly_crystallised": false, "strongest_bragg_peak_of_the_cations": 0.256, "mean_atom_of_the_channel_faces": {"bonds_to_insulator_anions": 2.062, "bonds_to_insulator_cations": 0.0, "bonds_along_the_face": 0.0, "share_with_under_four_bonds": 0.0}, "largest_force_left_ev_angstrom": 0.065, "quench_ps": 13.8, "structure_from_learned_potential": {"lattice_angstrom": [[11.336, 0.0, 0.0], [0.0, 11.336, 0.0], [0.0, 0.0, 31.941]], "sites_fractional": [["Ga", 0.9802, 0.0258, 0.4534], ["Ga", 0.2904, 0.3151, 0.4445], ["Ga", 0.0243, 0.5214, 0.4435], ["Ga", 0.2174, 0.7366, 0.4497], ["Ga", 0.5101, 0.0295, 0.4395], ["Ga", 0.7192, 0.2398, 0.4359], ["Ga", 0.4935, 0.5112, 0.4398], ["Ga", 0.7167, 0.714, 0.4446], ["As", 0.1325, 0.3846, 0.3987], ["As", 0.3754, 0.1464, 0.3985], ["As", 0.1185, 0.8939, 0.4087], ["As", 0.3666, 0.6417, 0.3995], ["As", 0.6174, 0.3853, 0.3959], ["As", 0.8718, 0.1307, 0.3983], ["As", 0.6206, 0.873, 0.4027], ["As", 0.874, 0.6271, 0.4016], ["Ga", 0.0054, 0.2536, 0.3556], ["Ga", 0.2499, 0.0054, 0.3584], ["Ga", 0.0011, 0.76, 0.3587], ["Ga", 0.2542, 0.5064, 0.3544], ["Ga", 0.5012, 0.2528, 0.3521], ["Ga", 0.7497, 0.9972, 0.3561], ["Ga", 0.499, 0.7538, 0.3552], ["Ga", 0.7552, 0.504, 0.3547], ["As", 0.125, 0.125, 0.3106], ["As", 0.375, 0.375, 0.3106], ["As", 0.125, 0.625, 0.3106], ["As", 0.375, 0.875, 0.3106], ["As", 0.625, 0.125, 0.3106], ["As", 0.875, 0.375, 0.3106], ["As", 0.625, 0.625, 0.3106], ["As", 0.875, 0.875, 0.3106], ["Ga", 0.0, 0.0, 0.2662], ["Ga", 0.25, 0.25, 0.2662], ["Ga", 0.0, 0.5, 0.2662], ["Ga", 0.25, 0.75, 0.2662], ["Ga", 0.5, 0.0, 0.2662], ["Ga", 0.75, 0.25, 0.2662], ["Ga", 0.5, 0.5, 0.2662], ["Ga", 0.75, 0.75, 0.2662], ["As", 0.125, 0.375, 0.2218], ["As", 0.375, 0.125, 0.2218], ["As", 0.125, 0.875, 0.2218], ["As", 0.375, 0.625, 0.2218], ["As", 0.625, 0.375, 0.2218], ["As", 0.875, 0.125, 0.2218], ["As", 0.625, 0.875, 0.2218], ["As", 0.875, 0.625, 0.2218], ["Ga", 0.0, 0.25, 0.1775], ["Ga", 0.25, 0.0, 0.1775], ["Ga", 0.0, 0.75, 0.1775], ["Ga", 0.25, 0.5, 0.1775], ["Ga", 0.5, 0.25, 0.1775], ["Ga", 0.75, 0.0, 0.1775], ["Ga", 0.5, 0.75, 0.1775], ["Ga", 0.75, 0.5, 0.1775], ["As", 0.125, 0.125, 0.1331], ["As", 0.375, 0.375, 0.1331], ["As", 0.125, 0.625, 0.1331], ["As", 0.375, 0.875, 0.1331], ["As", 0.625, 0.125, 0.1331], ["As", 0.875, 0.375, 0.1331], ["As", 0.625, 0.625, 0.1331], ["As", 0.875, 0.875, 0.1331], ["Ga", 0.0033, 0.9978, 0.0862], ["Ga", 0.2503, 0.2513, 0.0877], ["Ga", 0.0012, 0.5044, 0.0881], ["Ga", 0.2437, 0.7544, 0.0867], ["Ga", 0.4991, 0.9988, 0.0917], ["Ga", 0.7533, 0.2511, 0.0882], ["Ga", 0.5032, 0.4992, 0.088], ["Ga", 0.7611, 0.7414, 0.0869], ["As", 0.133, 0.3871, 0.0405], ["As", 0.373, 0.1164, 0.0472], ["As", 0.1134, 0.867, 0.0376], ["As", 0.3815, 0.634, 0.0432], ["As", 0.6293, 0.3758, 0.0438], ["As", 0.8831, 0.1331, 0.0413], ["As", 0.6268, 0.8774, 0.0488], ["As", 0.8732, 0.6076, 0.041], ["Ga", 0.9768, 0.2961, 0.9991], ["Ga", 0.2569, 0.9893, 0.0007], ["Ga", 0.003, 0.7087, 0.9906], ["Ga", 0.2456, 0.5344, 0.9969], ["Ga", 0.5235, 0.2189, 0.0079], ["Ga", 0.7285, 0.0202, 0.006], ["Ga", 0.4828, 0.7862, 0.0023], ["Ga", 0.7304, 0.4828, 0.9859], ["O", 0.8035, 0.9232, 0.8146], ["Zr", 0.6429, 0.1552, 0.5267], ["O", 0.4302, 0.0172, 0.4895], ["Zr", 0.9041, 0.7787, 0.7813], ["O", 0.4794, 0.2353, 0.5189], ["Ta", 0.4547, 0.3956, 0.9304], ["O", 0.4756, 0.3692, 0.6198], ["Zr", 0.5413, 0.9376, 0.7022], ["O", 0.9866, 0.6448, 0.8203], ["O", 0.9142, 0.7271, 0.9415], ["O", 0.7428, 0.9435, 0.9545], ["Ta", 0.1376, 0.615, 0.7927], ["Zr", 0.8354, 0.9398, 0.6852], ["O", 0.3387, 0.5441, 0.6695], ["Zr", 0.4178, 0.3581, 0.5634], ["Zr", 0.968, 0.2081, 0.7451], ["Ta", 0.9438, 0.0435, 0.8425], ["O", 0.5765, 0.6212, 0.6371], ["O", 0.2715, 0.2159, 0.8869], ["Zr", 0.4434, 0.0886, 0.6195], ["O", 0.9076, 0.3731, 0.7417], ["O", 0.2095, 0.3722, 0.6363], ["O", 0.9519, 0.4115, 0.4767], ["O", 0.8356, 0.2687, 0.631], ["Zr", 0.3688, 0.6225, 0.5353], ["Zr", 0.7068, 0.2117, 0.6781], ["O", 0.7608, 0.0588, 0.6413], ["Zr", 0.5985, 0.7817, 0.6178], ["Ta", 0.1222, 0.934, 0.7582], ["O", 0.5204, 0.6998, 0.8144], ["O", 0.0917, 0.094, 0.7719], ["O", 0.6074, 0.1207, 0.8481], ["Ta", 0.3295, 0.1144, 0.5205], ["O", 0.4157, 0.0229, 0.7336], ["O", 0.2921, 0.7704, 0.503], ["O", 0.8985, 0.9272, 0.4882], ["O", 0.7141, 0.6354, 0.9702], ["O", 0.1355, 0.8976, 0.5954], ["O", 0.2359, 0.6164, 0.8391], ["O", 0.116, 0.4739, 0.764], ["Ta", 0.2527, 0.8716, 0.5546], ["O", 0.8459, 0.1386, 0.7121], ["Zr", 0.204, 0.8821, 0.8554], ["O", 0.7703, 0.7276, 0.8725], ["O", 0.2895, 0.4874, 0.5664], ["O", 0.3283, 0.5107, 0.9408], ["O", 0.3795, 0.902, 0.977], ["O", 0.6419, 0.368, 0.683], ["Zr", 0.4497, 0.1884, 0.7405], ["Ta", 0.1618, 0.2212, 0.6461], ["O", 0.1649, 0.7202, 0.6519], ["O", 0.7646, 0.7353, 0.5002], ["O", 0.509, 0.7178, 0.5574], ["O", 0.3002, 0.6024, 0.7576], ["Ta", 0.1375, 0.1584, 0.9105], ["O", 0.8432, 0.0196, 0.8852], ["O", 0.907, 0.6445, 0.7368], ["O", 0.9685, 0.3472, 0.5594], ["Ta", 0.9152, 0.2828, 0.51], ["O", 0.2485, 0.8984, 0.7949], ["O", 0.7611, 0.2355, 0.9095], ["O", 0.6706, 0.976, 0.5283], ["O", 0.6035, 0.6062, 0.4698], ["O", 0.0938, 0.757, 0.8858], ["O", 0.1009, 0.0185, 0.8771], ["O", 0.5097, 0.4999, 0.5384], ["O", 0.0704, 0.523, 0.8993], ["Zr", 0.8831, 0.447, 0.6023], ["O", 0.1646, 0.9283, 0.7011], ["O", 0.4761, 0.7812, 0.7244], ["O", 0.318, 0.7867, 0.8948], ["O", 0.6097, 0.881, 0.885], ["O", 0.4864, 0.9176, 0.64], ["Ta", 0.4595, 0.6586, 0.7604], ["O", 0.58, 0.93, 0.8001], ["O", 0.1023, 0.7516, 0.7614], ["O", 0.8186, 0.1685, 0.5534], ["Ta", 0.8017, 0.8848, 0.5333], ["O", 0.2002, 0.9971, 0.5196], ["O", 0.8879, 0.9585, 0.5764], ["O", 0.2923, 0.1258, 0.6546], ["O", 0.5412, 0.1283, 0.6761], ["O", 0.7583, 0.5093, 0.5661], ["Ta", 0.8924, 0.1135, 0.6064], ["O", 0.3498, 0.9983, 0.8659], ["Zr", 0.4456, 0.9001, 0.9148], ["Zr", 0.9357, 0.6362, 0.8843], ["Ta", 0.9444, 0.5088, 0.7096], ["Ta", 0.6547, 0.8066, 0.8279], ["O", 0.0956, 0.5138, 0.6836], ["Zr", 0.6815, 0.0822, 0.912], ["Zr", 0.5168, 0.4821, 0.6664], ["O", 0.7494, 0.2862, 0.4923], ["O", 0.689, 0.8393, 0.6675], ["Zr", 0.2486, 0.4631, 0.7137], ["O", 0.3766, 0.4352, 0.47], ["O", 0.8446, 0.4841, 0.8835], ["O", 0.5286, 0.5386, 0.7326], ["O", 0.1924, 0.0686, 0.9551], ["O", 0.9803, 0.0179, 0.6529], ["O", 0.6968, 0.9777, 0.7304], ["O", 0.1492, 0.6455, 0.9704], ["Zr", 0.6931, 0.0668, 0.7888], ["O", 0.5994, 0.4421, 0.9468], ["O", 0.4179, 0.2862, 0.9695], ["Zr", 0.898, 0.3364, 0.9065], ["O", 0.5395, 0.7712, 0.9486], ["O", 0.6374, 0.1344, 0.979], ["O", 0.4983, 0.0771, 0.916], ["O", 0.8664, 0.1424, 0.8009], ["O", 0.0456, 0.2666, 0.9454], ["O", 0.3759, 0.9666, 0.571], ["O", 0.9968, 0.2037, 0.8702], ["Zr", 0.654, 0.6202, 0.5359], ["Zr", 0.7228, 0.7714, 0.9334], ["O", 0.0282, 0.5473, 0.6009], ["O", 0.632, 0.1201, 0.4605], ["O", 0.8654, 0.3913, 0.9699], ["O", 0.0542, 0.1736, 0.6042], ["O", 0.4091, 0.1838, 0.8039], ["O", 0.5749, 0.1486, 0.586], ["O", 0.0266, 0.9016, 0.8177], ["O", 0.6232, 0.1965, 0.7521], ["O", 0.3571, 0.33, 0.7201], ["O", 0.2733, 0.7081, 0.5799], ["O", 0.0901, 0.243, 0.6985], ["O", 0.2488, 0.225, 0.49], ["O", 0.7385, 0.7223, 0.7867], ["O", 0.0003, 0.1573, 0.488], ["Ta", 0.0857, 0.8619, 0.6522], ["Zr", 0.1889, 0.564, 0.6202], ["O", 0.9458, 0.9125, 0.7401], ["Zr", 0.2058, 0.6304, 0.9046], ["O", 0.8518, 0.5016, 0.6631], ["O", 0.9383, 0.8012, 0.6632], ["O", 0.4734, 0.314, 0.8801], ["Ta", 0.4365, 0.1519, 0.86], ["O", 0.7291, 0.7669, 0.5755], ["O", 0.3278, 0.1918, 0.576], ["O", 0.1239, 0.6207, 0.4702]]}, "structure_after_r2scan": {"lattice_angstrom": [[11.336, 0.0, 0.0], [0.0, 11.336, 0.0], [0.0, 0.0, 31.941]], "sites_fractional": [["Ga", 0.9806, 0.0083, 0.4537], ["Ga", 0.2885, 0.3072, 0.4464], ["Ga", 0.0183, 0.5089, 0.4438], ["Ga", 0.2177, 0.7214, 0.4496], ["Ga", 0.5083, 0.0185, 0.4391], ["Ga", 0.7194, 0.2291, 0.4364], ["Ga", 0.4903, 0.5019, 0.4399], ["Ga", 0.7126, 0.7019, 0.4453], ["As", 0.1317, 0.3771, 0.3993], ["As", 0.3742, 0.1416, 0.3995], ["As", 0.1207, 0.8838, 0.4091], ["As", 0.3661, 0.6342, 0.3993], ["As", 0.6181, 0.3776, 0.3972], ["As", 0.8723, 0.1215, 0.399], ["As", 0.6202, 0.8642, 0.403], ["As", 0.8713, 0.6199, 0.4019], ["Ga", 0.0021, 0.2489, 0.3562], ["Ga", 0.248, 0.0023, 0.3585], ["Ga", 0.9991, 0.7555, 0.3591], ["Ga", 0.2512, 0.5017, 0.3546], ["Ga", 0.4991, 0.2499, 0.3527], ["Ga", 0.7469, 0.9935, 0.3562], ["Ga", 0.497, 0.7503, 0.355], ["Ga", 0.7521, 0.5004, 0.3547], ["As", 0.125, 0.125, 0.3106], ["As", 0.375, 0.375, 0.3106], ["As", 0.125, 0.625, 0.3106], ["As", 0.375, 0.875, 0.3106], ["As", 0.625, 0.125, 0.3106], ["As", 0.875, 0.375, 0.3106], ["As", 0.625, 0.625, 0.3106], ["As", 0.875, 0.875, 0.3106], ["Ga", 0.0, 0.0, 0.2662], ["Ga", 0.25, 0.25, 0.2662], ["Ga", 0.0, 0.5, 0.2662], ["Ga", 0.25, 0.75, 0.2662], ["Ga", 0.5, 0.0, 0.2662], ["Ga", 0.75, 0.25, 0.2662], ["Ga", 0.5, 0.5, 0.2662], ["Ga", 0.75, 0.75, 0.2662], ["As", 0.125, 0.375, 0.2218], ["As", 0.375, 0.125, 0.2218], ["As", 0.125, 0.875, 0.2218], ["As", 0.375, 0.625, 0.2218], ["As", 0.625, 0.375, 0.2218], ["As", 0.875, 0.125, 0.2218], ["As", 0.625, 0.875, 0.2218], ["As", 0.875, 0.625, 0.2218], ["Ga", 0.0, 0.25, 0.1775], ["Ga", 0.25, 0.0, 0.1775], ["Ga", 0.0, 0.75, 0.1775], ["Ga", 0.25, 0.5, 0.1775], ["Ga", 0.5, 0.25, 0.1775], ["Ga", 0.75, 0.0, 0.1775], ["Ga", 0.5, 0.75, 0.1775], ["Ga", 0.75, 0.5, 0.1775], ["As", 0.125, 0.125, 0.1331], ["As", 0.375, 0.375, 0.1331], ["As", 0.125, 0.625, 0.1331], ["As", 0.375, 0.875, 0.1331], ["As", 0.625, 0.125, 0.1331], ["As", 0.875, 0.375, 0.1331], ["As", 0.625, 0.625, 0.1331], ["As", 0.875, 0.875, 0.1331], ["Ga", 0.0031, 0.9968, 0.0863], ["Ga", 0.2505, 0.2501, 0.0876], ["Ga", 0.0008, 0.5034, 0.0876], ["Ga", 0.2442, 0.7524, 0.0869], ["Ga", 0.4995, 0.9979, 0.0918], ["Ga", 0.7541, 0.2492, 0.0882], ["Ga", 0.5035, 0.4974, 0.0881], ["Ga", 0.7612, 0.7396, 0.0874], ["As", 0.1318, 0.3831, 0.0399], ["As", 0.3709, 0.1123, 0.0468], ["As", 0.1117, 0.8628, 0.0378], ["As", 0.3802, 0.6297, 0.0432], ["As", 0.6262, 0.3696, 0.0434], ["As", 0.8817, 0.1293, 0.0409], ["As", 0.6252, 0.8734, 0.049], ["As", 0.8702, 0.6051, 0.0402], ["Ga", 0.9772, 0.2887, 0.9984], ["Ga", 0.2554, 0.9836, 0.0007], ["Ga", 0.0033, 0.706, 0.9901], ["Ga", 0.244, 0.5295, 0.9971], ["Ga", 0.5212, 0.212, 0.007], ["Ga", 0.7275, 0.0141, 0.0059], ["Ga", 0.4803, 0.7821, 0.0031], ["Ga", 0.7277, 0.4716, 0.9853], ["O", 0.8036, 0.905, 0.8148], ["Zr", 0.6433, 0.1316, 0.526], ["O", 0.4355, 0.0019, 0.4904], ["Zr", 0.9031, 0.7525, 0.7838], ["O", 0.4828, 0.2176, 0.5196], ["Ta", 0.4528, 0.3842, 0.9293], ["O", 0.4768, 0.3399, 0.622], ["Zr", 0.5418, 0.9086, 0.7046], ["O", 0.9837, 0.617, 0.8216], ["O", 0.9139, 0.7225, 0.9409], ["O", 0.7409, 0.9345, 0.9547], ["Ta", 0.1347, 0.5824, 0.7939], ["Zr", 0.8362, 0.9119, 0.6858], ["O", 0.3293, 0.5162, 0.6716], ["Zr", 0.4223, 0.3337, 0.5652], ["Zr", 0.9704, 0.1898, 0.7472], ["Ta", 0.9396, 0.0226, 0.8433], ["O", 0.5668, 0.5923, 0.6411], ["O", 0.2659, 0.2001, 0.8838], ["Zr", 0.4463, 0.0598, 0.6205], ["O", 0.8966, 0.3484, 0.7382], ["O", 0.21, 0.3462, 0.6376], ["O", 0.9495, 0.3945, 0.4768], ["O", 0.8367, 0.247, 0.633], ["Zr", 0.3702, 0.594, 0.5341], ["Zr", 0.7097, 0.1858, 0.6821], ["O", 0.7623, 0.0372, 0.6431], ["Zr", 0.594, 0.7506, 0.62], ["Ta", 0.1201, 0.9061, 0.7579], ["O", 0.5166, 0.6739, 0.8161], ["O", 0.0915, 0.0666, 0.77], ["O", 0.604, 0.1004, 0.847], ["Ta", 0.3289, 0.0941, 0.5209], ["O", 0.4199, 0.0024, 0.7345], ["O", 0.2953, 0.7467, 0.5027], ["O", 0.8989, 0.9075, 0.4883], ["O", 0.7149, 0.6205, 0.9654], ["O", 0.1325, 0.8709, 0.5945], ["O", 0.2318, 0.5761, 0.8406], ["O", 0.1063, 0.4431, 0.7641], ["Ta", 0.2525, 0.8456, 0.5546], ["O", 0.8594, 0.1124, 0.7125], ["Zr", 0.1999, 0.8662, 0.8551], ["O", 0.77, 0.7126, 0.8722], ["O", 0.2931, 0.4609, 0.567], ["O", 0.3271, 0.5002, 0.9406], ["O", 0.3741, 0.8918, 0.9764], ["O", 0.6397, 0.3402, 0.6852], ["Zr", 0.4556, 0.1682, 0.7392], ["Ta", 0.1632, 0.1962, 0.6488], ["O", 0.1668, 0.6959, 0.6508], ["O", 0.7669, 0.7124, 0.5005], ["O", 0.5071, 0.6892, 0.5593], ["O", 0.2941, 0.5682, 0.7583], ["Ta", 0.1332, 0.1445, 0.9095], ["O", 0.8374, 0.002, 0.8854], ["O", 0.9037, 0.621, 0.7386], ["O", 0.9695, 0.3233, 0.5602], ["Ta", 0.9141, 0.2652, 0.5102], ["O", 0.2472, 0.8734, 0.7948], ["O", 0.7572, 0.2216, 0.908], ["O", 0.6733, 0.9527, 0.5257], ["O", 0.598, 0.5963, 0.4707], ["O", 0.0926, 0.7376, 0.8836], ["O", 0.0948, 0.0008, 0.8776], ["O", 0.514, 0.4743, 0.5394], ["O", 0.0648, 0.5071, 0.9032], ["Zr", 0.8845, 0.4235, 0.6031], ["O", 0.1633, 0.8989, 0.7011], ["O", 0.4712, 0.7546, 0.7269], ["O", 0.3157, 0.7695, 0.8931], ["O", 0.6042, 0.8611, 0.884], ["O", 0.4859, 0.889, 0.6426], ["Ta", 0.4518, 0.6306, 0.7623], ["O", 0.5797, 0.9044, 0.7985], ["O", 0.1026, 0.7227, 0.7641], ["O", 0.8165, 0.1486, 0.5544], ["Ta", 0.8027, 0.8617, 0.5333], ["O", 0.2046, 0.9749, 0.5191], ["O", 0.8852, 0.9381, 0.577], ["O", 0.2939, 0.101, 0.6554], ["O", 0.5446, 0.1023, 0.6765], ["O", 0.763, 0.4875, 0.5658], ["Ta", 0.89, 0.0922, 0.6074], ["O", 0.3447, 0.984, 0.865], ["Zr", 0.4404, 0.8855, 0.9147], ["Zr", 0.9335, 0.6198, 0.8861], ["Ta", 0.9382, 0.4877, 0.7094], ["Ta", 0.6479, 0.7811, 0.8283], ["O", 0.0891, 0.4911, 0.6834], ["Zr", 0.6778, 0.0704, 0.9124], ["Zr", 0.5085, 0.4496, 0.6706], ["O", 0.748, 0.2685, 0.4935], ["O", 0.6893, 0.8134, 0.6685], ["Zr", 0.2366, 0.4257, 0.7131], ["O", 0.3702, 0.4336, 0.4717], ["O", 0.8421, 0.4685, 0.8817], ["O", 0.5284, 0.5151, 0.7356], ["O", 0.1902, 0.0569, 0.954], ["O", 0.9799, 0.9899, 0.653], ["O", 0.6991, 0.9574, 0.7303], ["O", 0.1484, 0.6397, 0.97], ["Zr", 0.6922, 0.0431, 0.7905], ["O", 0.5974, 0.4278, 0.946], ["O", 0.4152, 0.2746, 0.9679], ["Zr", 0.8948, 0.3234, 0.9063], ["O", 0.5391, 0.7644, 0.9498], ["O", 0.634, 0.1256, 0.9783], ["O", 0.4943, 0.0617, 0.9148], ["O", 0.8671, 0.1221, 0.8008], ["O", 0.043, 0.2537, 0.9446], ["O", 0.3754, 0.9366, 0.5729], ["O", 0.9918, 0.1865, 0.87], ["Zr", 0.6556, 0.5984, 0.5366], ["Zr", 0.721, 0.7625, 0.9326], ["O", 0.0314, 0.5211, 0.6011], ["O", 0.6322, 0.107, 0.4593], ["O", 0.8623, 0.3787, 0.9691], ["O", 0.0532, 0.1513, 0.6076], ["O", 0.4109, 0.1687, 0.8025], ["O", 0.5744, 0.1141, 0.5851], ["O", 0.0251, 0.8813, 0.8181], ["O", 0.63, 0.1724, 0.7511], ["O", 0.3713, 0.3119, 0.7155], ["O", 0.2703, 0.6808, 0.5782], ["O", 0.1052, 0.2329, 0.7031], ["O", 0.2532, 0.2098, 0.4911], ["O", 0.7354, 0.7031, 0.7869], ["O", 0.9989, 0.1398, 0.4883], ["Ta", 0.0841, 0.8355, 0.6515], ["Zr", 0.192, 0.5404, 0.6202], ["O", 0.9458, 0.879, 0.7402], ["Zr", 0.2044, 0.6125, 0.9048], ["O", 0.8469, 0.4861, 0.6626], ["O", 0.9377, 0.7724, 0.6623], ["O", 0.4701, 0.2973, 0.8795], ["Ta", 0.4317, 0.1373, 0.8592], ["O", 0.7236, 0.7443, 0.5761], ["O", 0.3317, 0.1654, 0.5766], ["O", 0.117, 0.6111, 0.4694]]}, "definitions": "The barrier for holes is the channel's valence edge less the insulator's, and that for electrons is the insulator's conduction edge less the channel's. By our own rule, the glass's valence edge passes over one filled level for every 20 anions, which in oxides usually puts it 0.2 to 0.7 eV under the highest, and with nitrogen can put it further. Its conduction edge passes over up to as many empty levels that are spread over fewer than ten atoms.", "run_times": ["r²SCAN and HSE06 on the channel's crystal in our DFT code (8 atoms): 46 s on 16 vCPUs (Intel Xeon).", "melt, quench and vibrations of the glass with PET-MAD, 6 runs (96 atoms): 2,016 to 2,925 s each on 4 vCPUs (AMD EPYC).", "r²SCAN relaxation of the glass in our DFT code, 6 runs (96 atoms): 234 to 653 s each on 16 vCPUs (AMD EPYC, Intel Xeon).", "levels of the glass in our DFT code, once with HSE06 and twice with dielectric-dependent PBE0, 6 runs (96 atoms): 194 to 673 s each on 16 vCPUs (AMD EPYC, Intel Xeon).", "melt and quench of the insulator on the channel with PET-MAD, 10 runs (228 atoms): 960 to 3,645 s each on 16 vCPUs (AMD EPYC).", "r²SCAN relaxation of the stack in our DFT code, 10 runs (228 atoms): 246 to 506 s each on 16 vCPUs (AMD EPYC, Intel Xeon)."]}